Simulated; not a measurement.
{"formula": "Cs2NaYBr6", "space_group": "Fm-3m", "property": "lattice thermal conductivity", "of": {"temperature_K": 300}, "method": {"name": "harmonic phonons by finite displacements in r²SCAN+rVV10", "program": "Our DFT code for the forces and phonopy 4.13 for the interpolation, with our own scripts for the force constants and sums", "known_error": "In our tests of r²SCAN, 11 of 136 crystals with a measured structure had an imaginary mode, and in 7 crystals whose lowest mode was at 20i to 73i cm⁻¹, VASP's lay within 9 cm⁻¹ of it."}, "notes": ["The remaining notes are on the crystal's structure and ground state.", "The gap of a halide in r²SCAN+rVV10 is typically 25 to 35% too narrow, by our tests."], "caution": "Some of these results are doubtful; see the notes after them.", "structure": {"cell": {"a": 11.211}, "sites": [["Cs", "8c", 0.25, 0.25, 0.25], ["Na", "4a", 0, 0, 0], ["Y", "4b", 0.5, 0.5, 0.5], ["Br", "24e", 0.2532, 0, 0]], "relaxed_in": "r²SCAN+rVV10", "starting_structure": "a measured one from the Crystallography Open Database"}, "values": {"conductivity_W_per_m_K": null}, "ground_state": {"method": "r²SCAN+rVV10", "program": "our DFT code", "energy_above_hull_meV_per_atom": 0, "magnetic_order": "none"}, "notes_on_the_results": {"notes": ["No conductivity was calculated, since the Boltzmann equation needs every phonon to be real.", "There are imaginary modes at 3 of the 6 wavevectors that were calculated. The lowest calculated mode is 13i cm⁻¹ at Γ. It has 100% of its kinetic energy on Br. Br moves furthest. So the crystal would probably distort at 0 K, unless zero-point motion prevents it. Heat can make such a structure stable, which harmonic phonons can't show."]}, "run_times": {"this_property": ["Our DFT code, r²SCAN+rVV10 single point, 5 runs (10 atoms, 32 k-points): 12 to 24 s each on 4 vCPUs (AMD EPYC), summing to 1.7 min.", "Our DFT code, r²SCAN+rVV10 single point, 20 runs: from 9 s (20 atoms, 16 k-points) to 24 s (40 atoms, 8 k-points) on 16 vCPUs (AMD EPYC), summing to 5.7 min.", "Our DFT code, r²SCAN DFPT permittivity and Born charges with their ground state (10 atoms, 3×3×3 k-mesh, further k-points of its own for the field's response): 25 s on 4 vCPUs (AMD EPYC).", "phonopy, phonon spectrum and thermal properties from given force constants (10 atoms): 3 s on 4 vCPUs (AMD EPYC).", "phonopy, phonon density of states from given force constants (10 atoms): 3 s on 4 vCPUs (AMD EPYC).", "Together these used 99 vCPU-minutes."]}}